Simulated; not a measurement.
{"formula": "Rb2ZnPu3O12", "space_group": "P-1", "property": "electric field gradients and quadrupole couplings", "method": {"name": "r²SCAN+U (U = 1 eV on Pu)", "program": "dft", "known_error": "In our tests on 74 crystals, none a known magnet or with a U, 83 quadrupole couplings lay typically 10% from the measured ones, but small ones can be far off, and in four salts with nearly degenerate d orbitals Fe's Mössbauer splittings were mostly 1.6 to 3 times too large."}, "notes": ["The gradients are for atoms at rest. Vzz is the tensor's principal value of largest size. A coupling is the size of eQVzz/h, for the isotope's tabulated quadrupole moment Q (Stone, IAEA, INDC(NDS)-0833, 2021). A site's number counts its element's sites in the structure's order.", "Spin–orbit coupling is left out, which can move the gradients at and beside Pu. In our tests it moved some heavy elements' by next to nothing, and Bi's in Bi₂Se₃ by over half.", "The gradients are those of the magnetic state, whose order, uneven filling of the orbitals or slight distortion can give a site a gradient or an asymmetry that the structure's symmetry forbids. Where it makes a site's atoms differ, the largest is given. An NQR line leaves out the hyperfine field of that order, which would split it.", "The remaining notes are on the crystal's structure and ground state.", "With spin–orbit coupling a gap in r²SCAN+U is usually too narrow, so it needn't be nearer the real one than the gap without.", "r²SCAN+U can choose the wrong magnetic order, or give one to a crystal that really has none.", "With a U, an order of the f orbitals can distort a crystal far more than it really does."], "caution": "Some of these results are doubtful; see the notes after them.", "values": {"sites": {"Rb": {"Vzz_1e21_V_per_m2": -0.4, "asymmetry": 0.72, "isotope": "87Rb", "quadrupole_coupling_size_MHz": 1.31, "highest_NQR_line_MHz": 0.707}, "Zn": {"Vzz_1e21_V_per_m2": -1.52, "asymmetry": 0.71, "Vzz_axis": "towards a neighbouring O", "isotope": "67Zn", "quadrupole_coupling_size_MHz": 4.48, "highest_NQR_line_MHz": 1.24}, "Pu1": {"Vzz_1e21_V_per_m2": null}, "Pu2": {"Vzz_1e21_V_per_m2": null}, "Pu3": {"Vzz_1e21_V_per_m2": null}, "O1": {"Vzz_1e21_V_per_m2": 6.82, "asymmetry": 0.5, "isotope": "17O", "quadrupole_coupling_size_MHz": 4.22, "highest_NQR_line_MHz": 1.21}, "O2": {"Vzz_1e21_V_per_m2": 5.49, "asymmetry": 0.43, "isotope": "17O", "quadrupole_coupling_size_MHz": 3.4, "highest_NQR_line_MHz": 0.987}, "O3": {"Vzz_1e21_V_per_m2": 6.9, "asymmetry": 0.35, "isotope": "17O", "quadrupole_coupling_size_MHz": 4.27, "highest_NQR_line_MHz": 1.25}, "O4": {"Vzz_1e21_V_per_m2": 6.03, "asymmetry": 0.66, "isotope": "17O", "quadrupole_coupling_size_MHz": 3.73, "highest_NQR_line_MHz": 1.04}, "O5": {"Vzz_1e21_V_per_m2": 5.8, "asymmetry": 0.51, "isotope": "17O", "quadrupole_coupling_size_MHz": 3.59, "highest_NQR_line_MHz": 1.03}, "O6": {"Vzz_1e21_V_per_m2": 4.15, "asymmetry": 0.87, "isotope": "17O", "quadrupole_coupling_size_MHz": 2.57, "highest_NQR_line_MHz": 0.694}}}, "structure": {"cell": {"a": 7.289, "b": 7.33, "c": 7.368, "alpha": 65.01, "beta": 64.63, "gamma": 64.95}, "sites": [["Rb", "2i", 0.3646, 0.3882, 0.3574], ["Zn", "1a", 0, 0, 0], ["Pu", "1b", 0, 0, 0.5], ["Pu", "1c", 0, 0.5, 0], ["Pu", "1d", 0.5, 0, 0], ["O", "2i", 0.0485, 0.073, 0.6841], ["O", "2i", 0.0549, 0.663, 0.6965], ["O", "2i", 0.0699, 0.6866, 0.0524], ["O", "2i", 0.3006, 0.9334, 0.3512], ["O", "2i", 0.3236, 0.9459, 0.9236], ["O", "2i", 0.3295, 0.3185, 0.9338]], "relaxed_in": "r²SCAN+U (U = 1 eV on Pu)", "starting_structure": "a calculated one from the Alexandria database"}, "ground_state": {"method": "r²SCAN+U", "program": "dft", "energy_above_hull_meV_per_atom": 91, "magnetic_order": "ferrimagnetic", "kind_of_order_is_decided_in_this_method": false}, "notes_on_the_results": {"notes": ["In 10²¹ V/m², Vzz comes out as −62.1 (asymmetry 0.96) at Pu1, +69.2 (asymmetry 0.57) at Pu2 and +81.3 (asymmetry 0.54) at Pu3. That isn't given as a value, since the f shell may be partly filled, and this calculation can't be relied on for which of its orbitals are filled.", "Where the asymmetry is near 1, Vzz's sign and axis say little.", "The remaining notes are on the crystal's structure and ground state.", "The crystal's relaxation began in space group R-3m with 18 atoms in the primitive cell, and didn't keep that symmetry.", "The ground state's moments on plutonium are the spins alone, without the orbital moments that spin–orbit coupling brings. The real moments on plutonium, and their order, may be quite different, or they may vanish.", "The magnetic order is undecided, since the lowest states are too close to rank with confidence.", "The gap depends on the order: in r²SCAN+U and on the same k-points, another state, with opposed spins and no net moment, has a gap that is 0.05 eV wider.", "The electrons with a U may settle in several states, and this is the lowest that a search found in this cell."]}, "run_times": {"this_property": ["r²SCAN+U single point with electric field gradients (18 atoms, 144 k-points, spin-polarised): 2.8 min on 16 vCPUs (Intel Xeon)."]}}